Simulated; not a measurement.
{"series": "Wet etching of Si(OH)₃–OB(OH)₂, with 3 further water molecules", "what_changes": "the etchant", "about": "These values are gathered from the members' own records, and the series may have further members that aren't given here. A pair of members is compared in the methods that have both. The methods disagree on it if two put it in opposite orders, each by more than any stated margin, and it's otherwise too close to tell if one is within that margin. Signs are counted likewise. A percentage is null where the mean size is within the margin. Agreement between methods doesn't show that they're right.", "quantities": [{"quantity": "the free-energy barrier at 25 °C, in kJ/mol, as the largest rise from the separate reactants, their complex or an intermediate", "methods_and_checks": ["Each cluster is a free molecule, whose name gives the bond that breaks after a dash, or as atoms 1 and 2 of its SMILES, and one step's rate isn't a film's etch rate. The functionals' values are def2-TZVPD single points by PySCF 2.15.1, in SMD water unless another continuum is named, on B3LYP-D4's structures, which a learned potential proposed, and with B3LYP-D4's vibrations. Any CCSD(T) is Psi4 1.11's DLPNO, with MP2's correction to the basis limit and ωB97M-V's solvation. The separate reactants are the cluster alone, and the etchant with its waters, each at 1 mol/L but for water, which is pure. Every method's barrier is along the path whose top is the lowest found by ωB97M-V, though it may start from a minimum beside that path, and every method's highest free energy is on that same path, which needn't be the lowest by the other methods. These calculations missed their check against measurements. ωB97M-V's barriers are 13 kJ/mol (17%) off on average for molecules in water, and order 49 of 53 clearly different pairs rightly, but its differences are about as far off as the measured ones are large. Against films' etch rates it's 27 kJ/mol (30%) off for Si, Ge and their compounds, and 44 (54%) too low for metals' oxides. It orders only 24 of 35 clear pairs of films rightly, and wrongly makes nitride faster than silica in dilute HF, and Ge slower than Si in H₂O₂.", {"for": ["OH⁻", "H₃O⁺ (hydrolysis)", "water, helped by H₃PO₄", "water, helped by NH₃", "OH⁻ with N(CH₃)₄⁺"], "about": "Water's own path also runs in such a bath, so a barrier above water's doesn't mean that this etchant slows the step."}, {"for": ["H₃O⁺ (hydrolysis)"], "about": "H₃O⁺ has to stay beside the bond, and one of its own few waters attacks, so its barrier is probably higher than in a bath. "}, {"for": ["two HF", "HF with H₃O⁺", "F⁻ with NH₄⁺", "HF₂⁻ with NH₄⁺", "HF with HCl", "HF with H₃PO₄", "H₃PO₄ with H₃O⁺", "OH⁻ with N(CH₃)₄⁺"], "about": "The etchant's parts start together, and the cost of bringing them together from a dilute bath is left out."}], "members": [{"member": "water", "note": "Associative.", "ωB97M-V": 77.9, "PBE0-D3(BJ)": 72.1, "r²SCAN-D4": 64.6, "LC-ωPBE-D3(BJ)": 76.9, "ωB97M-V in C-PCM": 84.3}, {"member": "OH⁻", "note": "Associative.", "ωB97M-V": 56.6, "PBE0-D3(BJ)": 60.1, "r²SCAN-D4": 57.0, "LC-ωPBE-D3(BJ)": 56.5, "CCSD(T)": 59.7, "ωB97M-V in C-PCM": 59.5}, {"member": "H₃O⁺ (hydrolysis)", "note": "Associative.", "PBE0-D3(BJ)": 83.6, "r²SCAN-D4": 76.7, "LC-ωPBE-D3(BJ)": 85.7, "ωB97M-V in C-PCM": 83.2}, {"member": "HF", "note": "Associative.", "ωB97M-V": 63.2, "PBE0-D3(BJ)": 61.0, "r²SCAN-D4": 53.9, "LC-ωPBE-D3(BJ)": 65.7, "CCSD(T)": 74.4, "ωB97M-V in C-PCM": 66.5}, {"member": "F⁻", "note": "Associative.", "ωB97M-V": 45.3, "PBE0-D3(BJ)": 47.4, "r²SCAN-D4": 39.0, "LC-ωPBE-D3(BJ)": 56.5, "CCSD(T)": 46.4, "ωB97M-V in C-PCM": 41.2}, {"member": "HF₂⁻", "note": "Associative.", "ωB97M-V": 44.0, "PBE0-D3(BJ)": 46.1, "r²SCAN-D4": 34.2, "LC-ωPBE-D3(BJ)": 54.3, "ωB97M-V in C-PCM": 38.9}, {"member": "two HF", "note": "Associative. Its zero leaves out the coming together of HF and HF from a dilute bath, whose free energy is +4 kJ/mol by ωB97M-V at 1 mol/L, from three waters round each.", "ωB97M-V": 58.3, "PBE0-D3(BJ)": 55.8, "r²SCAN-D4": 46.6, "LC-ωPBE-D3(BJ)": 59.4, "ωB97M-V in C-PCM": 67.2}, {"member": "H₂F₃⁻", "note": "Associative.", "ωB97M-V": 34.3, "PBE0-D3(BJ)": 39.6, "r²SCAN-D4": 39.4, "LC-ωPBE-D3(BJ)": 44.2, "ωB97M-V in C-PCM": 40.5}, {"member": "HF with H₃O⁺", "note": "Associative. Its zero leaves out the coming together of HF and H₃O⁺ from a dilute bath, whose free energy is +21 kJ/mol by ωB97M-V at 1 mol/L, from three waters round each.", "ωB97M-V": 57.1, "PBE0-D3(BJ)": 58.5, "r²SCAN-D4": 53.3, "LC-ωPBE-D3(BJ)": 62.0, "ωB97M-V in C-PCM": 54.6}, {"member": "F⁻ with NH₄⁺", "note": "Associative. Its zero leaves out the coming together of F⁻ and NH₄⁺ from a dilute bath, whose free energy is −6 kJ/mol by ωB97M-V at 1 mol/L, from three waters round each.", "ωB97M-V": 60.4, "PBE0-D3(BJ)": 60.1, "r²SCAN-D4": 53.8, "LC-ωPBE-D3(BJ)": 70.8, "ωB97M-V in C-PCM": 53.8}, {"member": "HF₂⁻ with NH₄⁺", "note": "Associative. Its zero leaves out the coming together of HF₂⁻ and NH₄⁺ from a dilute bath, whose free energy is +11 kJ/mol by ωB97M-V at 1 mol/L, from three waters round each.", "ωB97M-V": 37.7, "PBE0-D3(BJ)": 40.3, "r²SCAN-D4": 37.9, "LC-ωPBE-D3(BJ)": 43.6, "ωB97M-V in C-PCM": 39.9}, {"member": "HF with HCl", "note": "Associative. Its zero leaves out the coming together of Cl⁻, H₃O⁺ and HF from a dilute bath, whose free energy is +45 kJ/mol by ωB97M-V at 1 mol/L, from three waters round each.", "ωB97M-V": 51.4, "PBE0-D3(BJ)": 54.4, "r²SCAN-D4": 47.2, "LC-ωPBE-D3(BJ)": 56.9, "ωB97M-V in C-PCM": 58.3}, {"member": "HF with H₃PO₄", "note": "Associative. Its zero leaves out the coming together of HF and H₃PO₄ from a dilute bath, whose free energy is +3 kJ/mol by ωB97M-V at 1 mol/L, from three waters round each.", "ωB97M-V": 63.9, "PBE0-D3(BJ)": 63.7, "r²SCAN-D4": 53.7, "LC-ωPBE-D3(BJ)": 66.7, "ωB97M-V in C-PCM": 66.9}, {"member": "H₃PO₄", "note": "Associative.", "ωB97M-V": 62.3, "PBE0-D3(BJ)": 57.7, "r²SCAN-D4": 53.7, "LC-ωPBE-D3(BJ)": 59.6, "ωB97M-V in C-PCM": 56.3}, {"member": "H₂PO₄⁻", "note": "Associative.", "ωB97M-V": 52.8, "PBE0-D3(BJ)": 52.9, "LC-ωPBE-D3(BJ)": 49.4}, {"member": "H₃PO₄ with H₃O⁺", "note": "Associative. Its zero leaves out the coming together of H₃PO₄ and H₃O⁺ from a dilute bath, whose free energy is +10 kJ/mol by ωB97M-V at 1 mol/L, from three waters round each.", "ωB97M-V": 71.6, "PBE0-D3(BJ)": 65.0, "r²SCAN-D4": 63.0, "LC-ωPBE-D3(BJ)": 73.9, "ωB97M-V in C-PCM": 89.6}, {"member": "water, helped by H₃PO₄", "note": "Associative.", "ωB97M-V": 71.7, "PBE0-D3(BJ)": 67.8, "r²SCAN-D4": 62.3, "LC-ωPBE-D3(BJ)": 70.7, "ωB97M-V in C-PCM": 72.6}, {"member": "water, helped by NH₃", "note": "Associative.", "ωB97M-V": 53.5, "PBE0-D3(BJ)": 50.2, "r²SCAN-D4": 47.6, "LC-ωPBE-D3(BJ)": 53.5, "ωB97M-V in C-PCM": 55.7}, {"member": "OH⁻ with N(CH₃)₄⁺", "note": "Associative. Its zero leaves out the coming together of C₄H₁₂N⁺ and OH⁻ from a dilute bath, whose free energy is +6 kJ/mol by ωB97M-V at 1 mol/L, from three waters round each.", "ωB97M-V": 55.6, "PBE0-D3(BJ)": 59.4, "r²SCAN-D4": 53.6, "LC-ωPBE-D3(BJ)": 57.2, "ωB97M-V in C-PCM": 52.2}, {"member": "HO₂⁻, keeping its O–O bond", "note": "Associative.", "ωB97M-V": 51.3, "PBE0-D3(BJ)": 60.1, "r²SCAN-D4": 57.0, "LC-ωPBE-D3(BJ)": 57.4, "ωB97M-V in C-PCM": 47.5}]}, {"quantity": "the path's highest free energy above the separate reactants at 25 °C, in kJ/mol", "methods_and_checks": ["Each cluster is a free molecule, whose name gives the bond that breaks after a dash, or as atoms 1 and 2 of its SMILES, and one step's rate isn't a film's etch rate. The functionals' values are def2-TZVPD single points by PySCF 2.15.1, in SMD water unless another continuum is named, on B3LYP-D4's structures, which a learned potential proposed, and with B3LYP-D4's vibrations. Any CCSD(T) is Psi4 1.11's DLPNO, with MP2's correction to the basis limit and ωB97M-V's solvation. The separate reactants are the cluster alone, and the etchant with its waters, each at 1 mol/L but for water, which is pure. Every method's barrier is along the path whose top is the lowest found by ωB97M-V, though it may start from a minimum beside that path, and every method's highest free energy is on that same path, which needn't be the lowest by the other methods. These calculations missed their check against measurements. ωB97M-V's barriers are 13 kJ/mol (17%) off on average for molecules in water, and order 49 of 53 clearly different pairs rightly, but its differences are about as far off as the measured ones are large. Against films' etch rates it's 27 kJ/mol (30%) off for Si, Ge and their compounds, and 44 (54%) too low for metals' oxides. It orders only 24 of 35 clear pairs of films rightly, and wrongly makes nitride faster than silica in dilute HF, and Ge slower than Si in H₂O₂.", {"for": ["OH⁻", "H₃O⁺ (hydrolysis)", "water, helped by H₃PO₄", "water, helped by NH₃", "OH⁻ with N(CH₃)₄⁺"], "about": "Water's own path also runs in such a bath, so a barrier above water's doesn't mean that this etchant slows the step."}, {"for": ["H₃O⁺ (hydrolysis)"], "about": "H₃O⁺ has to stay beside the bond, and one of its own few waters attacks, so its barrier is probably higher than in a bath. "}, {"for": ["two HF", "HF with H₃O⁺", "F⁻ with NH₄⁺", "HF₂⁻ with NH₄⁺", "HF with HCl", "HF with H₃PO₄", "H₃PO₄ with H₃O⁺", "OH⁻ with N(CH₃)₄⁺"], "about": "The etchant's parts start together, and the cost of bringing them together from a dilute bath is left out."}], "members": [{"member": "water", "ωB97M-V": 77.9, "PBE0-D3(BJ)": 72.1, "r²SCAN-D4": 64.6, "LC-ωPBE-D3(BJ)": 76.9, "ωB97M-V in C-PCM": 84.3}, {"member": "OH⁻", "ωB97M-V": 29.9, "PBE0-D3(BJ)": 28.7, "r²SCAN-D4": 23.4, "LC-ωPBE-D3(BJ)": 33.8, "CCSD(T)": 32.4, "ωB97M-V in C-PCM": 25.3}, {"member": "H₃O⁺ (hydrolysis)", "PBE0-D3(BJ)": 83.6, "r²SCAN-D4": 76.7, "LC-ωPBE-D3(BJ)": 85.7, "ωB97M-V in C-PCM": 83.2}, {"member": "HF", "ωB97M-V": 63.2, "PBE0-D3(BJ)": 61.0, "r²SCAN-D4": 53.9, "LC-ωPBE-D3(BJ)": 65.7, "CCSD(T)": 74.4, "ωB97M-V in C-PCM": 66.5}, {"member": "F⁻", "ωB97M-V": 45.3, "PBE0-D3(BJ)": 47.4, "r²SCAN-D4": 36.5, "LC-ωPBE-D3(BJ)": 56.5, "CCSD(T)": 46.4, "ωB97M-V in C-PCM": 39.7}, {"member": "HF₂⁻", "ωB97M-V": 44.0, "PBE0-D3(BJ)": 46.1, "r²SCAN-D4": 34.2, "LC-ωPBE-D3(BJ)": 54.3, "ωB97M-V in C-PCM": 38.9}, {"member": "two HF", "ωB97M-V": 58.3, "PBE0-D3(BJ)": 55.8, "r²SCAN-D4": 46.6, "LC-ωPBE-D3(BJ)": 59.4, "ωB97M-V in C-PCM": 67.2}, {"member": "H₂F₃⁻", "ωB97M-V": 34.3, "PBE0-D3(BJ)": 39.6, "r²SCAN-D4": 30.8, "LC-ωPBE-D3(BJ)": 44.2, "ωB97M-V in C-PCM": 40.5}, {"member": "HF with H₃O⁺", "ωB97M-V": 57.1, "PBE0-D3(BJ)": 58.5, "r²SCAN-D4": 53.3, "LC-ωPBE-D3(BJ)": 62.0, "ωB97M-V in C-PCM": 54.6}, {"member": "F⁻ with NH₄⁺", "ωB97M-V": 60.4, "PBE0-D3(BJ)": 60.1, "r²SCAN-D4": 53.8, "LC-ωPBE-D3(BJ)": 70.8, "ωB97M-V in C-PCM": 53.8}, {"member": "HF₂⁻ with NH₄⁺", "ωB97M-V": 37.7, "PBE0-D3(BJ)": 40.3, "r²SCAN-D4": 35.4, "LC-ωPBE-D3(BJ)": 43.6, "ωB97M-V in C-PCM": 39.9}, {"member": "HF with HCl", "ωB97M-V": 51.4, "PBE0-D3(BJ)": 54.4, "r²SCAN-D4": 47.2, "LC-ωPBE-D3(BJ)": 56.9, "ωB97M-V in C-PCM": 58.3}, {"member": "HF with H₃PO₄", "ωB97M-V": 63.9, "PBE0-D3(BJ)": 63.7, "r²SCAN-D4": 53.7, "LC-ωPBE-D3(BJ)": 66.7, "ωB97M-V in C-PCM": 66.9}, {"member": "H₃PO₄", "ωB97M-V": 62.3, "PBE0-D3(BJ)": 56.4, "r²SCAN-D4": 51.1, "LC-ωPBE-D3(BJ)": 59.6, "ωB97M-V in C-PCM": 56.3}, {"member": "H₂PO₄⁻", "ωB97M-V": 52.8, "PBE0-D3(BJ)": 45.9, "r²SCAN-D4": 41.8, "LC-ωPBE-D3(BJ)": 49.4, "ωB97M-V in C-PCM": 43.9}, {"member": "H₃PO₄ with H₃O⁺", "ωB97M-V": 71.6, "PBE0-D3(BJ)": 65.0, "r²SCAN-D4": 63.0, "LC-ωPBE-D3(BJ)": 73.9, "ωB97M-V in C-PCM": 89.6}, {"member": "water, helped by H₃PO₄", "ωB97M-V": 71.7, "PBE0-D3(BJ)": 67.8, "r²SCAN-D4": 62.3, "LC-ωPBE-D3(BJ)": 70.7, "ωB97M-V in C-PCM": 72.6}, {"member": "water, helped by NH₃", "ωB97M-V": 53.5, "PBE0-D3(BJ)": 50.2, "r²SCAN-D4": 44.7, "LC-ωPBE-D3(BJ)": 53.5, "ωB97M-V in C-PCM": 55.7}, {"member": "OH⁻ with N(CH₃)₄⁺", "ωB97M-V": 25.3, "PBE0-D3(BJ)": 24.6, "r²SCAN-D4": 17.6, "LC-ωPBE-D3(BJ)": 29.0, "ωB97M-V in C-PCM": 13.9}, {"member": "HO₂⁻, keeping its O–O bond", "ωB97M-V": 44.9, "PBE0-D3(BJ)": 47.4, "r²SCAN-D4": 41.1, "LC-ωPBE-D3(BJ)": 54.1, "ωB97M-V in C-PCM": 33.5}]}, {"quantity": "the free energy of the whole reaction with the neutral reagent, between separate molecules with no explicit water at 25 °C, in kJ/mol", "methods_and_checks": ["Each cluster is a free molecule, whose name gives the bond that breaks after a dash, or as atoms 1 and 2 of its SMILES, and one step's rate isn't a film's etch rate. The functionals' values are def2-TZVPD single points by PySCF 2.15.1, in SMD water unless another continuum is named, on B3LYP-D4's structures, which a learned potential proposed, and with B3LYP-D4's vibrations. Any CCSD(T) is Psi4 1.11's DLPNO, with MP2's correction to the basis limit and ωB97M-V's solvation. The separate reactants are the cluster alone, and the etchant with its waters, each at 1 mol/L but for water, which is pure.", "Against eight measured equilibria, ωB97M-V's net reactions are 28 kJ/mol (109%) too favourable for the four in which HF replaces a borate's OH, and 6 (47%) off on average for the rest.", {"for": ["HF"], "about": "Against the NBS tables (Wagman et al., J. Phys. Chem. Ref. Data 11, Suppl. 2, 1982), ωB97M-V in SMD hydrates a lone HF 14 kJ/mol (43%) too weakly, and a water 4 kJ/mol (16%) too strongly, which by itself makes the side with HF too high."}], "members": [{"member": "water", "ωB97M-V": -10.5, "PBE0-D3(BJ)": -11.5, "r²SCAN-D4": -11.2, "LC-ωPBE-D3(BJ)": -10.7, "CCSD(T)": -9.6, "ωB97M-V in C-PCM": -9.5}, {"member": "HF", "ωB97M-V": -44.6, "PBE0-D3(BJ)": -44.4, "r²SCAN-D4": -47.5, "LC-ωPBE-D3(BJ)": -43.7, "CCSD(T)": -44.7, "ωB97M-V in C-PCM": -41.3}, {"member": "H₃PO₄", "ωB97M-V": -3.1, "PBE0-D3(BJ)": -4.5, "r²SCAN-D4": -2.9, "LC-ωPBE-D3(BJ)": -5.1, "CCSD(T)": -3.8, "ωB97M-V in C-PCM": -3.9}], "agreement": {"margin": 4.0, "all methods": {"on_each_member's_sign": {"agree": 2, "disagree": 0, "too_close_to_tell": 1}, "on_each_pair's_order": {"agree": 3, "disagree": 0}}, "PBE0-D3(BJ) against ωB97M-V": {"on_each_member's_sign": {"agree": 2, "disagree": 0, "too_close_to_tell": 1}, "on_each_pair's_order": {"agree": 3, "disagree": 0}, "mean_difference": -0.733, "mean_absolute_difference_as_percent_of_the_mean_size": 4.5, "mean_absolute_difference_in_changes_between_members_as_percent_of_their_mean_size": 3.9}, "r²SCAN-D4 against ωB97M-V": {"on_each_member's_sign": {"agree": 2, "disagree": 0, "too_close_to_tell": 1}, "on_each_pair's_order": {"agree": 3, "disagree": 0}, "mean_difference": -1.13, "mean_absolute_difference_as_percent_of_the_mean_size": 6.5, "mean_absolute_difference_in_changes_between_members_as_percent_of_their_mean_size": 7.5}, "LC-ωPBE-D3(BJ) against ωB97M-V": {"on_each_member's_sign": {"agree": 2, "disagree": 0, "too_close_to_tell": 1}, "on_each_pair's_order": {"agree": 3, "disagree": 0}, "mean_difference": -0.433, "mean_absolute_difference_as_percent_of_the_mean_size": 5.3, "mean_absolute_difference_in_changes_between_members_as_percent_of_their_mean_size": 7.0}, "CCSD(T) against ωB97M-V": {"on_each_member's_sign": {"agree": 2, "disagree": 0, "too_close_to_tell": 1}, "on_each_pair's_order": {"agree": 3, "disagree": 0}, "mean_difference": 0.0333, "mean_absolute_difference_as_percent_of_the_mean_size": 2.9, "mean_absolute_difference_in_changes_between_members_as_percent_of_their_mean_size": 3.9}, "ωB97M-V in C-PCM against ωB97M-V": {"on_each_member's_sign": {"agree": 2, "disagree": 0, "too_close_to_tell": 1}, "on_each_pair's_order": {"agree": 3, "disagree": 0}, "mean_difference": 1.17, "mean_absolute_difference_as_percent_of_the_mean_size": 8.8, "mean_absolute_difference_in_changes_between_members_as_percent_of_their_mean_size": 9.9}}}]}